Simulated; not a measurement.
{"formula": "YNi4P2", "space_group": "P4_2/mnm", "property": "phonon-limited electrical resistivity", "method": {"name": "Harmonic phonons and their coupling to the electrons by linear response in r²SCAN, without spin–orbit coupling, and then the Boltzmann equation, whose result our own script scales to the converged plasma energy", "program": "dft", "known_error": "In our tests it gave 0.35 to 1.6 times the measured resistivities of 37 compounds, and typically 0.85 times."}, "notes": ["The mesh of phonons stands for a supercell 12 Å wide. The electrons' smearing of 0.4 eV, with which the phonons were calculated, can hide a weak charge-density wave. For the sums over the Fermi surface, the phonons and their coupling were interpolated onto a much denser mesh.", "The resistivity that is given without an axis is the inverse of the conductivity's mean over directions, the mean free path is a mean too, and the plasma energy a root mean square.", "In our tests on 20 superconductors, λ in r²SCAN was typically 1.5 times the value inferred from experiment."], "caution": "Some of these results are doubtful; see the notes after them.", "values": {"resistivity_300K_microohm_cm": 49, "resistivity_by_axis_300K_microohm_cm": {"a": 58, "c": 37}, "resistivity_rise_300K_percent_per_K": 0.38, "resistivity_77K_microohm_cm": 5.7, "resistivity_of_8nm_wire_along_best_of_three_axes_300K_microohm_cm": 50, "current_weighted_mean_free_path_300K_nm": 3.7, "drude_lifetime_300K_fs": 14, "electronic_thermal_conductivity_by_wiedemann_franz_300K_W_per_m_K": 15, "plasma_energy_eV": 2.6, "plasma_energy_by_axis_eV": {"a": 2.4, "c": 3.0}, "root_mean_square_fermi_speed_1e6_m_per_s": 0.22, "states_of_both_spins_at_fermi_level_per_eV_per_atom": 0.7, "electron_phonon_coupling_lambda": 0.31, "transport_electron_phonon_coupling": 0.33, "phonon_energy_below_which_half_of_the_transport_coupling_lies_meV": 21, "phonon_energy_below_which_half_of_the_resistivity_at_77K_lies_meV": 19}, "structure": {"cell": {"a": 7.067, "c": 3.568}, "sites": [["Y", "2a", 0, 0, 0], ["Ni", "8i", 0.1633, 0.584, 0], ["P", "4f", 0.2791, 0.2791, 0]], "relaxed_in": "r²SCAN", "starting_structure": "a calculated one from the Materials Project"}, "ground_state": {"method": "r²SCAN", "program": "dft", "energy_above_hull_meV_per_atom": 9, "magnetic_order": "none"}, "notes_on_the_results": {"notes": ["In μΩ cm, the resistivity is 1207 times the transport coupling, λ_tr, over the square of the plasma energy in eV, times 0.92 for how fully 300 K excites the phonons, and times 0.91 for the rest: the current favours the states that scatter least, and the bands change within kT of the Fermi level. The rise with temperature and the value at 77 K are by Ziman's formula, which at 77 K lay 10 to 80% above the full Boltzmann equation in our tests.", "The wire is a square one along c, the best of three directions at right angles, whose walls scatter every electron diffusely. Wires in other directions may differ: in our two tests on cubic metals, they gave up to 7% more in NiAl, and about twice as much in ReO₃.", "The mean free path isn't scaled to the converged plasma energy, and its convergence with the mesh for the Fermi surface wasn't checked. With an eighth of the points on the mesh for the Fermi surface, the resistivity comes out within 1%, and the wire's differs by under 1%. The full mesh's density of states is within 3% of the converged one. The phonons' own mesh wasn't refined. At q = (0.5, 0, 0) and q = (0.5, 0, 0.5) in the reciprocal axes of the cell that is given, where a distortion would double the primitive cell, the phonons are merely interpolated, so an instability there could be missed."]}, "run_times": {"this_property": ["r²SCAN single point, 2 runs (14 atoms): 9 s (72 k-points) and 40 s (504 k-points) on 4 vCPUs (Intel Xeon).", "r²SCAN relaxation (14 atoms, 216 k-points, 3 steps): 13 s on 16 vCPUs (Intel Xeon).", "r²SCAN DFPT electron–phonon coupling with its ground state, Boltzmann resistivity and Eliashberg equations (14 atoms, 216 k-points, 8-point q-mesh, 4,096-point fine k- and q-mesh): 58 min on 60 vCPUs (Intel Xeon).", "Together these used 59 vCPU-hours."]}}